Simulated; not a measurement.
{"formula": "Ba2ZnAlF9", "space_group": "Pnma", "property": "spin–orbit splittings at the band edges", "method": {"name": "r²SCAN with spin–orbit coupling", "program": "dft", "known_error": "In our tests on 11 semiconductors with no atom heavier than tellurium, r²SCAN's split-off energies were typically 5% under the measured ones (in Carrier and Wei, arXiv:cond-mat/0403409), while its gaps are usually too narrow, and its spin splittings have had only one test against measurement (Sakano et al., arXiv:1205.3005)."}, "notes": ["The bands, and so the gap, were made self-consistent with spin–orbit coupling, with no atom moved.", "The crystal has an inversion, which with time reversal keeps every level twofold, so no band's spins are split.", "Coordinates of k are in the reciprocal axes of the conventional cell.", "The remaining notes are on the crystal's structure and ground state.", "The gap of a halide in r²SCAN is typically 25 to 35% too narrow, by our tests."], "structure": {"cell": {"a": 17.698, "b": 5.543, "c": 7.365}, "sites": [["Ba", "4c", 0.0347, 0.25, 0.2133], ["Ba", "4c", 0.2834, 0.25, 0.437], ["Zn", "4c", 0.0907, 0.25, 0.7336], ["Al", "4c", 0.3751, 0.25, 0.9146], ["F", "4c", 0.1988, 0.25, 0.7265], ["F", "4c", 0.297, 0.25, 0.0645], ["F", "4c", 0.4626, 0.25, 0.7717], ["F", "8d", 0.0759, 0.5173, 0.5472], ["F", "8d", 0.0819, 0.5002, 0.9231], ["F", "8d", 0.1628, 0.5154, 0.2744]], "relaxed_in": "r²SCAN", "starting_structure": "a calculated one from the Materials Project"}, "values": {"r²SCAN_gap_without_the_coupling_eV": 6.69, "r²SCAN_gap_with_the_coupling_eV": 6.69, "valence_top_at": "zone-boundary point k = (0, 0, 0.5)", "conduction_bottom_at": "Γ", "valence_spin_splitting_meV": 0, "valence_spin_splitting_coefficient_α_eV_Å": 0, "conduction_spin_splitting_meV": 0, "conduction_spin_splitting_coefficient_α_eV_Å": 0}, "ground_state": {"method": "r²SCAN", "program": "dft", "energy_above_hull_meV_per_atom": 5, "magnetic_order": "none"}, "notes_on_the_results": {"notes": ["Without the coupling, neither edge is a threefold level that lies clear of the other bands, so no split-off energy is given."]}, "run_times": {"this_property": ["r²SCAN+SOC single point with band energies (52 atoms, 12 k-points, with a search for the band edges over many further k-points): 58 s on 16 vCPUs (AMD EPYC)."]}}